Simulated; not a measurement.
{"subject": "A step of wet etching: the Sc–O bond of Sc(OH)F(H₂O)–OSc(OH)₂(H₂O), attacked in water by water, with 3 further water molecules", "context": "The cluster is a free molecule that stands for one site of Sc₂O₃, with no lattice to hold it. A metal starts with at most four neighbours here, fewer than it has in many solids, and so may react far more easily than its film. Its levels include its uptake of water, which is taken to be fast, so they aren't like for like with a nonmetal's. It can take up only the case's own few waters, which it shares with any second metal, so it may still have too few. The etchant is met in rinses and every aqueous bath. Clusters and etchants are crossed systematically, so this needn't be a workable etch, and one step's rate isn't a film's etch rate.", "cluster_smiles": "[OH][Sc]([OH])(<-[OH2])[O:2][Sc:1]([OH])(<-[OH2])[F]", "etchant_smiles": "[OH2:3]", "numbered_atoms": "1 is the centre, 2 leaves it, and 3 or an atom like it attacks. Protons on N, O, S and halogens are free to move, so the names are of the starting forms.", "total_charge": 0, "method": {"search": "A learned potential (OrbMol-v2), with a correction for the solvent that we fitted to DFT, searched at random for the complexes, intermediates and saddles, with protons passing directly or by way of the other molecules. It kept only paths on which the named etchant breaks the named bond, though a water may bind the centre too, and which leave the cluster's other bonds whole. So an attack by another of the molecules, on another bond or on a capping group may be faster. It also left out structures with a further bridge to a metal, which can be much lower. Most of that search ran on a quicker network that we taught to copy the potential, which then refined the lowest. A second search tried more of the waters on each metal, and other ways of sharing them and their protons, at the minima and saddles of the likelier paths, and a third did so again at those that then seemed to decide the barrier. DFT converged those that seemed clearly lower, and ωB97M-V chose among them. B3LYP-D4 binds each of a metal's ligands about 10 kJ/mol more weakly than ωB97M-V. That, and its liking for H₃O⁺, were then allowed for in choosing those forms, the paths and the side wells. All structures are closed shells, so no path by way of radicals, or of the solid's own electrons and holes, was searched.", "structures_and_vibrations": "B3LYP-D4 in PySCF, in a C-PCM continuum of water with SMD's radii (but at least 2 Å for metals), then converged the lowest candidates, followed each saddle downhill to both its ends by relaxations in short steps, and gave the vibrations, by differences of its forces. Its basis is def2-SVP on H to F, and def2-TZVP on heavier atoms without the main groups' f functions, with diffuse functions on N, chalcogens and halogens. Every structure, vibration and energy here is from DFT or beyond. ", "energies": "Final energies are single points by PySCF, in the def2-TZVPD basis with density fitting, in SMD's continuum of water at 25 °C, with SMD18's radii for Br and I and at least 2 Å for each metal. Elements past Kr have def2's scalar-relativistic core potentials, and there is no other relativity, no spin–orbit coupling and no counterpoise correction. The second continuum is C-PCM, with 1.2 times the van der Waals radii (1.32 Å for H, and at least 2.4 Å for metals) and no surface tensions. The values in a vacuum are on the same structures. There most ions with two or more negative charges don't bind their last electrons, which only the basis holds in. CCSD(T) is a composite estimate of its basis limit in a vacuum, with ωB97M-V's solvation energy added: Hartree–Fock in quadruple zeta, MP2's correlation extrapolated from triple and quadruple zeta (both by PySCF), and Psi4's DLPNO-CCSD(T) less its local MP2 in triple zeta, with its normal cut-offs, but for a tight one on pairs and looser ones on triples. The bases are jun-cc-pV(n+d)Z for H, B to F and Al to Cl, cc-pwCVnZ for the d block, and aug-cc-pwCVnZ less its highest diffuse shell for the heavier p block, with core potentials from Cu on. The d block's outer cores and the heavier p block's d shells are correlated, and other cores are frozen. On 14 small reactions of ours, the local approximation was 0.014 eV (0.6% of their mean size) from canonical CCSD(T) on average, and at most 0.04 eV (3%), and bound every complex a little too weakly.", "charges_and_bond_orders": "Charges, Wiberg's bond orders (both in intrinsic atomic orbitals) and frontier levels are ωB97M-V's in SMD. Atoms are numbered by their lines in that point's own structure, and angles are in degrees.", "free_energies": "A free energy adds to each method's energy the zero-point and thermal terms of a rigid rotor and harmonic oscillator, with Grimme's free-rotor entropy for soft modes, at 1 mol/L. Each state is the lowest arrangement that was found for it, with no symmetry number or entropy of conformers, so values are for one bond. Changes of conformer and of hydrogen bonds, the moves of protons away from an intermediate's centre or within the reactants' and products' complexes, and a metal's uptake of water are all taken to be fast.", "barriers_and_rates": "The barrier is the largest rise in free energy along the path, from the separate reactants, their complex, or any intermediate that is reached before that rise's top. B3LYP-D4, with estimated thermal terms, judges which minima off the path are so reached. But where such a minimum seemed deep enough to raise the barrier, and its way in lay within about 30 kJ/mol of that top, ωB97M-V at 25 °C settles it for all methods. Every method's barrier is along the path that is lowest by ωB97M-V, which needn't be its own lowest. Rates are Eyring's, with no tunnelling or recrossing. The continuum is that of pure water at 25 °C at every temperature, which is a rough stand-in for a hot or concentrated bath, and its own entropy is counted in the energy. Bringing molecules together costs a gas's entropy here, so a barrier from the separate reactants probably grows too fast with temperature, by roughly 15 kJ/mol in 100 K, and these rates give no reliable activation energy."}, "known_errors": "These calculations missed their check against measurements, in every method. On 31 measured rates of molecules in water, ωB97M-V's barriers are 13 kJ/mol (17%) off on average, which is over a hundredfold in rate. It orders 49 of 53 clearly different pairs of molecules' rates rightly, but its differences are about as far off as the measured ones are large. Against 19 etch rates of Si, Ge and their compounds, each taken as one site's barrier, it's 27 kJ/mol (30%) off, and orders only 16 of 21 clear pairs rightly, so it doesn't predict selectivities. Its 22 activation energies are 30 kJ/mol (51%) too low on average. No molecule tested an oxidation, fluoride's attack on Si, or any bond of Si or Ge but Si–O, and nothing tested HfO₂, ZrO₂, a low-k film or any III–V compound but AlN. For metals, ωB97M-V's barriers are 15 kJ/mol (29%) too low on average for eight exchanges on dissolved Al and Ga. Against nine etch rates of metals' oxides they are 44 (54%) too low, and order only 8 of 14 clear pairs rightly. In our own tests, three new searches in place of the one, with an earlier and less thorough way of following them up, moved 102 barriers by 4 kJ/mol (6%) on average, 13 of them by over 10, and by at most 26. Converging and vibrating the structures again in a triple-zeta basis on every atom moved 21 smaller cases' barriers by 1.2 kJ/mol (1.4%) on average, and by at most 4. The forces leave out the grid's response. Adding it, on a finer grid, moved 34 structures' free energies by 0.3 kJ/mol on average (0.4% of a typical barrier), and by at most 3.", "separate_reactants": {"about": "The zero of every level is the cluster alone at 1 mol/L, and the etchant together with its waters at 13.8 mol/L, which is pure water's 55.3 shared among such clusters, each in the continuum. The cluster's form has OH(Sc) and OH(Sc)(Sc) in place of the named form's O(Sc)(Sc) and OH₂(Sc), since none was found that is clearly lower by ωB97M-V. Its metal has taken up no more water there, so the other levels include any that it then binds.", "cluster": {"centre": "Sc6", "centre's_charge": 1.51, "centre's_neighbours": [{"atoms": "Sc6–O5", "group": "OH(Sc), which leaves", "length_ang": 2.064, "bond_order": 0.48, "charge": -0.85, "hydrogen_bonds_accepted": 0}, {"atoms": "Sc6–O7", "group": "OH", "length_ang": 1.941, "bond_order": 0.8, "charge": -0.92, "hydrogen_bonds_accepted": 0, "angle_from_the_leaving_atom": 111}, {"atoms": "Sc6–O8", "group": "OH", "length_ang": 2.0, "bond_order": 0.62, "charge": -0.88, "hydrogen_bonds_accepted": 1, "angle_from_the_leaving_atom": 102}, {"atoms": "Sc6–F9", "group": "F", "length_ang": 1.921, "bond_order": 0.65, "charge": -0.63, "hydrogen_bonds_accepted": 0, "angle_from_the_leaving_atom": 110}], "highest_filled_eV": -10.914, "lowest_empty_eV": 0.464, "imaginary_modes_counted_as_real_per_cm": ["29i"]}, "etchant_with_its_waters": {"molecules": "4 H₂O", "highest_filled_eV": -11.552}}, "mechanism": "hydrolysis, in which the metal's uptake of water isn't counted as a step of its own", "lowest_path_found": [{"point": "the reactants' complex", "molecules": "Sc₂H₁₅O₁₀F", "free_energy_at_25_C_kJ_per_mol": {"ωB97M-V": -86.1, "PBE0-D3(BJ)": -57.0, "r²SCAN-D4": -79.1, "LC-ωPBE-D3(BJ)": -71.8, "ωB97M-V in C-PCM": -108.2}, "energy_without_thermal_terms_by_ωB97M-V_kJ_per_mol": -145.1, "centre": "Sc6", "centre's_charge": 1.37, "centre's_neighbours": [{"atoms": "Sc6–O5", "group": "OH(Sc), which leaves", "length_ang": 2.125, "bond_order": 0.42, "charge": -0.85, "hydrogen_bonds_accepted": 0}, {"atoms": "Sc6–O7", "group": "OH₂", "length_ang": 2.306, "bond_order": 0.26, "charge": -0.71, "hydrogen_bonds_accepted": 0, "angle_from_the_leaving_atom": 81}, {"atoms": "Sc6–O8", "group": "OH", "length_ang": 2.038, "bond_order": 0.59, "charge": -0.89, "hydrogen_bonds_accepted": 1, "angle_from_the_leaving_atom": 94}, {"atoms": "Sc6–F9", "group": "F", "length_ang": 1.964, "bond_order": 0.6, "charge": -0.64, "hydrogen_bonds_accepted": 0, "angle_from_the_leaving_atom": 161}, {"atoms": "Sc6–O11", "group": "OH₂", "length_ang": 2.306, "bond_order": 0.26, "charge": -0.71, "hydrogen_bonds_accepted": 0, "angle_from_the_leaving_atom": 83}, {"atoms": "Sc6–O12", "group": "OH", "length_ang": 2.032, "bond_order": 0.6, "charge": -0.88, "hydrogen_bonds_accepted": 1, "angle_from_the_leaving_atom": 92}]}, {"point": "saddle 1", "what": "Between the two ends of its descents, Sc6–O5 breaks.", "unstable_mode_per_cm": "65i", "that_mode_mostly_changes": ["O5–Sc6"], "free_energy_at_25_C_kJ_per_mol": {"ωB97M-V": -42.3, "PBE0-D3(BJ)": -24.2, "r²SCAN-D4": -45.1, "LC-ωPBE-D3(BJ)": -33.0, "ωB97M-V in C-PCM": -66.6}, "energy_without_thermal_terms_by_ωB97M-V_kJ_per_mol": -104.0, "centre": "Sc6", "centre's_charge": 1.42, "centre's_neighbours": [{"atoms": "Sc6–O5", "group": "OH(Sc), which leaves", "length_ang": 3.145, "bond_order": 0.06, "charge": -0.85, "hydrogen_bonds_accepted": 1}, {"atoms": "Sc6–O7", "group": "OH", "length_ang": 1.959, "bond_order": 0.8, "charge": -0.92, "hydrogen_bonds_accepted": 0, "angle_from_the_leaving_atom": 164}, {"atoms": "Sc6–F9", "group": "F", "length_ang": 1.947, "bond_order": 0.62, "charge": -0.64, "hydrogen_bonds_accepted": 0, "angle_from_the_leaving_atom": 81}, {"atoms": "Sc6–O10", "group": "OH₂", "length_ang": 2.207, "bond_order": 0.31, "charge": -0.77, "hydrogen_bonds_accepted": 0, "angle_from_the_leaving_atom": 52}, {"atoms": "Sc6–O11", "group": "OH", "length_ang": 2.032, "bond_order": 0.57, "charge": -0.9, "hydrogen_bonds_accepted": 1, "angle_from_the_leaving_atom": 84}, {"atoms": "Sc6–O12", "group": "OH₂", "length_ang": 2.211, "bond_order": 0.31, "charge": -0.76, "hydrogen_bonds_accepted": 0, "angle_from_the_leaving_atom": 82}]}, {"point": "the products' complex", "molecules": "ScH₈O₅F + ScH₇O₅", "free_energy_at_25_C_kJ_per_mol": {"ωB97M-V": -56.0, "PBE0-D3(BJ)": -38.2, "r²SCAN-D4": -55.9, "LC-ωPBE-D3(BJ)": -46.8, "ωB97M-V in C-PCM": -82.4}, "energy_without_thermal_terms_by_ωB97M-V_kJ_per_mol": -106.9, "centre": "Sc6", "centre's_charge": 1.36, "centre's_neighbours": [{"atoms": "Sc6–O5", "group": "OH(Sc), which leaves", "length_ang": 4.277, "bond_order": 0, "charge": -0.9, "hydrogen_bonds_accepted": 1}, {"atoms": "Sc6–O7", "group": "OH", "length_ang": 1.995, "bond_order": 0.72, "charge": -0.95, "hydrogen_bonds_accepted": 0}, {"atoms": "Sc6–F9", "group": "F", "length_ang": 1.96, "bond_order": 0.6, "charge": -0.65, "hydrogen_bonds_accepted": 0}, {"atoms": "Sc6–O10", "group": "OH₂", "length_ang": 2.299, "bond_order": 0.26, "charge": -0.71, "hydrogen_bonds_accepted": 0}, {"atoms": "Sc6–O11", "group": "OH₂", "length_ang": 2.218, "bond_order": 0.31, "charge": -0.75, "hydrogen_bonds_accepted": 0}, {"atoms": "Sc6–O12", "group": "OH₂", "length_ang": 2.244, "bond_order": 0.3, "charge": -0.75, "hydrogen_bonds_accepted": 0}, {"atoms": "Sc6–O13", "group": "OH", "length_ang": 2.043, "bond_order": 0.57, "charge": -0.86, "hydrogen_bonds_accepted": 1}]}], "barrier": {"at_25_C_kJ_per_mol": {"ωB97M-V": 43.8, "PBE0-D3(BJ)": 32.8, "r²SCAN-D4": 33.9, "LC-ωPBE-D3(BJ)": 38.8, "ωB97M-V in C-PCM": 41.6}, "range_over_the_methods_kJ_per_mol": 11.0, "that_range_as_percent_of_ωB97M-V's_barrier": 25, "by_ωB97M-V_it_runs": "from the reactants' complex to saddle 1", "its_parts_by_ωB97M-V_kJ_per_mol": {"energy_in_a_vacuum": 40.7, "the_continuum": 0.4, "zero_point_energy": -1.3, "thermal_enthalpy": -4.6, "minus_T_times_entropy": 8.6}, "the_same_rise_by_the_structures'_B3LYP-D4_kJ_per_mol": 34.2}, "rates": [{"celsius": 25, "barrier_by_ωB97M-V_kJ_per_mol": 43.8, "log10_of_the_rate_per_second_in_pure_water": {"ωB97M-V": 5.1, "PBE0-D3(BJ)": 7.0, "r²SCAN-D4": 6.8, "LC-ωPBE-D3(BJ)": 6.0, "ωB97M-V in C-PCM": 5.5}}, {"celsius": 80, "barrier_by_ωB97M-V_kJ_per_mol": 45.3, "log10_of_the_rate_per_second_in_pure_water": {"ωB97M-V": 6.2, "PBE0-D3(BJ)": 7.8, "r²SCAN-D4": 7.6, "LC-ωPBE-D3(BJ)": 6.9, "ωB97M-V in C-PCM": 6.5}}, {"celsius": 160, "barrier_by_ωB97M-V_kJ_per_mol": 47.5, "log10_of_the_rate_per_second_in_pure_water": {"ωB97M-V": 7.2, "PBE0-D3(BJ)": 8.5, "r²SCAN-D4": 8.4, "LC-ωPBE-D3(BJ)": 7.8, "ωB97M-V in C-PCM": 7.5}}], "net_reaction": {"about": "That bond's reaction with the neutral reagent, between separate molecules in the continuum with no explicit water, each at 1 mol/L but for water, which is pure. The form of [OH][Sc]([OH])(<-[OH2])[O][Sc]([OH])(<-[OH2])[F] that is used has OH(Sc) and OH(Sc)(Sc) in place of the named form's O(Sc)(Sc) and OH₂(Sc), since none was found that is clearly lower by ωB97M-V. Against eight measured equilibria, ωB97M-V's net reactions are 28 kJ/mol (109%) too favourable for the four in which HF replaces a borate's OH, and 6 (47%) off on average for the rest.", "smiles": "O + [OH][Sc]([OH])(<-[OH2])[O][Sc]([OH])(<-[OH2])[F] >> [OH][Sc]([OH])(<-[OH2])[F] + [OH][Sc]([OH])([OH])<-[OH2]", "free_energy_at_25_C_kJ_per_mol": {"ωB97M-V": 36.4, "PBE0-D3(BJ)": 42.9, "r²SCAN-D4": 40.1, "LC-ωPBE-D3(BJ)": 40.8, "CCSD(T)": 39.9, "ωB97M-V in C-PCM": 42.6}, "energy_without_thermal_terms_by_ωB97M-V_kJ_per_mol": 64.9}, "starts_in_the_search": 11899, "series": ["M(OH)F(H₂O)–OM(OH)₂(H₂O), in which what changes is the element M", "Sc(OH)F(H₂O)–OSc(OH)₂(H₂O) with each etchant"], "structures_ang": {"the separate cluster": ["O 1.640 -1.200 -2.056", "Sc 1.354 0.301 -0.871", "O 2.395 1.868 -1.293", "O 1.647 -0.334 1.131", "O -0.656 0.709 -0.773", "Sc -1.919 0.126 0.752", "O -3.377 -0.952 0.058", "O -0.684 -0.930 1.917", "F -2.550 1.676 1.696", "H 2.375 -1.368 -2.662", "H 3.114 1.994 -1.928", "H 2.114 0.226 1.771", "H 0.742 -0.618 1.553", "H -4.328 -0.797 0.132", "H -1.057 1.171 -1.527", "H -0.810 -1.872 2.100"], "the reactants' complex": ["O -1.984 -0.629 0.863", "Sc -1.020 1.384 0.472", "O -0.275 3.233 0.539", "O 0.325 0.727 2.133", "O 0.375 0.428 -0.761", "Sc 1.368 -1.440 -0.570", "O 0.874 -1.537 -2.820", "O 1.952 -1.098 1.353", "F 2.486 -2.998 -0.994", "O -2.418 1.767 -0.901", "O 3.201 -0.240 -1.289", "O -0.360 -2.382 -0.068", "O -2.374 1.888 2.239", "H -2.851 -0.759 0.453", "H -0.645 3.952 0.008", "H -0.074 0.469 2.977", "H 0.512 0.889 -1.601", "H 0.874 -2.417 -3.231", "H -1.385 -1.384 0.510", "H 2.873 -0.864 1.535", "H -3.024 1.089 -1.230", "H 0.045 -1.119 -3.101", "H 3.657 -0.535 -2.094", "H 3.071 0.715 -1.401", "H -0.340 -3.214 0.427", "H 1.002 -0.003 1.888", "H -3.124 1.294 2.402", "H -2.741 2.786 2.262"], "saddle 1": ["O 0.106 -0.091 -1.818", "Sc 1.599 0.169 -0.201", "O 1.067 -1.678 0.463", "O 3.325 0.492 0.721", "O 0.339 1.118 1.086", "Sc -2.567 -0.070 0.899", "O -4.250 -0.998 1.280", "O 1.868 2.165 -1.310", "F -3.015 1.785 1.287", "O -1.254 0.010 2.672", "O -2.331 0.199 -1.101", "O -1.456 -1.962 0.628", "O 2.876 -0.650 -1.922", "H 0.242 0.326 -2.681", "H 1.530 -2.077 1.212", "H 4.197 0.299 0.350", "H 0.291 2.084 1.114", "H -5.089 -0.546 1.439", "H 2.379 2.847 -0.845", "H 1.067 2.612 -1.629", "H -0.910 -0.835 3.002", "H -0.477 0.474 2.170", "H -0.883 0.048 -1.569", "H -2.721 0.992 -1.496", "H -0.426 -1.888 0.570", "H -1.732 -2.512 -0.121", "H 3.751 -1.000 -1.688", "H 2.477 -1.312 -2.509"], "the products' complex": ["O -1.666 0.312 1.448", "Sc -0.158 1.609 1.724", "O 1.144 -0.030 2.206", "O 0.240 2.579 3.392", "O 0.863 2.015 0.039", "Sc 0.542 -2.062 -1.213", "O -0.499 -3.758 -1.350", "O -1.628 3.250 1.252", "F 2.250 -2.736 -1.899", "O -0.067 -1.570 -3.375", "O -1.307 -0.909 -0.798", "O 1.493 -0.037 -1.392", "O 0.951 -2.079 0.789", "H -2.593 0.490 1.657", "H 2.081 0.137 2.385", "H -1.674 -0.348 -1.497", "H 0.694 2.813 -0.482", "H -0.100 -4.579 -1.668", "H -2.095 3.216 0.401", "H -1.343 4.171 1.360", "H -0.929 -1.894 -3.682", "H -0.023 -0.640 -3.649", "H -1.482 -0.430 0.085", "H -0.108 3.435 3.676", "H 1.244 0.785 -0.843", "H 2.454 -0.013 -1.505", "H 0.631 -2.821 1.321", "H 1.085 -0.905 1.621"]}, "run_times": ["search by a learned potential (OrbMol-v2) plus a model of solvation (28 atoms): 447 s on 32 vCPUs (AMD EPYC).", "convergence of saddles, with the descents to their ends, by B3LYP-D4 in C-PCM water, in PySCF, 2 runs (28 atoms): 952 to 1,098 s each on 16 vCPUs (AMD EPYC, Intel Xeon).", "relaxation of the lowest candidates by B3LYP-D4 in C-PCM water, in PySCF, 4 runs (28 atoms): 249 to 672 s each on 16 vCPUs (AMD EPYC, Intel Xeon).", "search by a learned potential (OrbMol-v2) plus a model of solvation, 7 runs (12 to 28 atoms): 80 to 1,100 s each on 16 vCPUs (AMD EPYC, Intel Xeon).", "vibrations by B3LYP-D4 in C-PCM water, in PySCF, 3 runs (28 atoms): 653 to 817 s each on 32 vCPUs (AMD EPYC).", "def2-TZVPD single points in PySCF, in four functionals in SMD water, and in ωB97M-V also in C-PCM and a vacuum, 6 runs (28 atoms): 800 to 1,173 s each on 8 vCPUs (AMD EPYC).", "relaxation of the lowest candidates by B3LYP-D4 in C-PCM water, in PySCF, 2 runs (16 atoms): 301 to 351 s each on 8 vCPUs (AMD EPYC).", "vibrations by B3LYP-D4 in C-PCM water, in PySCF, 2 runs (16 atoms): 289 to 435 s each on 16 vCPUs (AMD EPYC, Intel Xeon).", "def2-TZVPD single points in PySCF, in four functionals in SMD water, and in ωB97M-V also in C-PCM and a vacuum, 6 runs (3 to 16 atoms): 18 to 655 s each on 4 vCPUs (AMD EPYC).", "relaxation of the lowest candidates by B3LYP-D4 in C-PCM water, in PySCF, 4 runs (3 to 12 atoms): 17 to 136 s each on 4 vCPUs (AMD EPYC).", "vibrations by B3LYP-D4 in C-PCM water, in PySCF, 4 runs (3 to 12 atoms): 7 to 235 s each on 4 vCPUs (AMD EPYC, Intel Xeon).", "search by a learned potential (OrbMol-v2) plus a model of solvation, 3 runs (3 to 10 atoms): 10 to 259 s each on 4 vCPUs (AMD EPYC)."]}